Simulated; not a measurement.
{"formula": "RbMnBi", "space_group": "P4/nmm", "property": "band gap and magnetic moments under pressure", "method": {"name": "r²SCAN+rVV10, from cells of slightly less and more volume with the shape and atoms relaxed, at 0 K", "program": "dft", "known_error": "In our tests of r²SCAN on nine mostly stiff crystals without moments, the gap's dE/d ln V was on average 1.0 eV from the measured one and its dE/dP 7 meV per GPa, though a soft crystal's error per GPa can be many times that, and those tests say nothing of a magnet's slopes."}, "notes": ["The remaining notes are on the crystal's structure and ground state.", "The ground state's two gaps alone don't show whether spin–orbit coupling has inverted the bands.", "Without spin–orbit coupling, the gap in r²SCAN+rVV10 of a compound of Pb, Bi or Po can be far wider than the real one, as it is in PbTe and Bi₂Te₃.", "With spin–orbit coupling a gap in r²SCAN+rVV10 is usually too narrow, unless the bands are inverted, so it needn't be nearer the real one than the gap without.", "r²SCAN+rVV10 can choose the wrong magnetic order, or give one to a crystal that really has none."], "caution": "Some of these results are doubtful; see the notes after them.", "structure": {"origin_choice": 2, "cell": {"a": 4.796, "c": 8.574}, "sites": [["Rb", "2c", 0.25, 0.25, 0.349], ["Mn", "2a", 0.75, 0.25, 0], ["Bi", "2c", 0.25, 0.25, 0.8129]], "relaxed_in": "r²SCAN+rVV10", "starting_structure": "a calculated one from the Materials Project"}, "values": {"gap_slope_with_pressure_meV_per_GPa": 120, "gap_slope_with_log_volume_eV": -2.72, "least_direct_gap_slope_with_log_volume_eV": -2.72, "log_moment_slope_with_log_volume": 0.13, "hydrostatic_bulk_modulus_GPa": 22.7}, "ground_state": {"method": "r²SCAN+rVV10", "program": "dft", "energy_above_hull_meV_per_atom": 0, "band_gap_eV": 0.83, "band_gap_with_spin_orbit_eV": 0.53, "magnetic_order": "antiferromagnetic"}, "notes_on_the_results": {"notes": ["With 2% less and more volume (steps of 0.02 in ln V), and the shape and atoms relaxed, in the same magnetic order, the pressure changes by +0.48 and −0.42 GPa, which is a bulk modulus of 22.7 GPa. Each 1% of volume changes a by 0.27% and c by 0.46%.", "The r²SCAN+rVV10 gap changes by +55 meV when squeezed and by −53 meV when stretched, so dE/d ln V is −2.72 eV and dE/dP is 119.8 meV per GPa.", "The gap stays direct, so the least direct gap has nearly the same slope.", "The integral of the spin density's size, which is 1.60 μB per atom, changes by −0.26% when squeezed and by +0.25% when stretched, so d ln m/d ln V is 0.13.", "Spin–orbit coupling may invert the bands, and these values, which leave it out, could then be far off."]}, "run_times": {"this_property": ["r²SCAN+rVV10 relaxation in a fixed cell, 7 runs (12 atoms, 128 k-points, spin-polarised): from 7 s (1 step) to 32 s (4 steps) on 16 vCPUs, summing to 2.3 min.", "r²SCAN+rVV10 single point with band energies, 3 runs (12 atoms, 128 k-points, bands at 26 k-points, spin-polarised): 9 to 17 s each on 16 vCPUs, summing to 40 s.", "Together these used 47 vCPU-minutes."]}}